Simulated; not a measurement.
{"formula": "Y3Al5O12", "space_group": "Ia-3d", "property": "point defect", "of": {"defect": "O vacancy"}, "method": {"name": "r²SCAN supercell at one k-point, searched from several starting structures in PBEsol, corrected for its size, and set against HSE06's band edges, with the energies of the states that are stable or nearly so from a larger supercell of 160 atoms", "program": "VASP 6.6.1, with our DFT code for the band edges and the permittivity, and pydefect 0.10.1 for the correction", "known_error": "Seven anion vacancies' levels were 0.6 eV from measured ones on average; formation energies were 0.5 eV off for Schottky and Frenkel pairs, nearly all in halides, and a like calculation of neutral oxygen vacancies was 0.8 eV off; those tests had no larger supercell."}, "notes": ["Charges from +2 to 0 were calculated, in a supercell of 80 atoms whose images lie 10.4 Å apart. There, at one mean-value k-point, away from Γ, VASP relaxed eight defect structures with PBEsol, and then, with r²SCAN, the best at each charge that the defect held. A relaxation stops, often at its first step in the second functional, once it is predicted to gain under 4 meV more in the first or 8 meV in the second, and that gain is counted. One that runs out of steps may have up to 50 meV left. The size correction (after Kumagai and Oba) uses a static permittivity of 11.1.", "The remaining notes are on the crystal's structure and ground state.", "The gap in r²SCAN is typically 20 to 30% too narrow, by our tests."], "caution": "Some of these results are doubtful; see the notes after them.", "structure": {"cell": {"a": 12.01}, "sites": [["Y", "24c", 0.125, 0, 0.25], ["Al", "16a", 0, 0, 0], ["Al", "24d", 0.375, 0, 0.25], ["O", "96h", 0.0307, 0.0504, 0.6489]], "relaxed_in": "r²SCAN", "starting_structure": "a measured one from the Crystallography Open Database"}, "values": {"host_band_gap_eV": 6.25, "stable_charges": [2, 1, 0], "further_charges_may_be_stable": true, "transition_levels": [{"charges": "+2/+1", "above_valence_band_eV": 3.55, "below_conduction_band_eV": 2.7}, {"charges": "+1/0", "above_valence_band_eV": 3.99, "below_conduction_band_eV": 2.26}], "formation_energy_with_fermi_level_at_valence_band_top_eV": {"+2": -6.13, "+1": -2.58, "0": 1.42}, "formation_energy_with_fermi_level_in_mid_gap_eV": 0.13, "growth_for_these_energies": {"favours_the_defect": "most", "chemical_potentials_from_elements_at_0_K_eV": {"O": -5.54}, "in_equilibrium_with": ["solid YAlO₃ from the Materials Project", "solid YAl₂ from the Materials Project"]}, "opposite_growth": {"chemical_potentials_from_elements_at_0_K_eV": {"O": -1.1}, "in_equilibrium_with": ["O₂ gas at 1000 K and 1 bar"], "adds_to_formation_energy_eV": 4.44}, "unpaired_electrons": {"+2": 0, "+1": 1, "0": 0}, "capture_of_a_carrier": {"charge_before": 1, "captures": "hole", "zero_phonon_line_eV": 3.55, "relaxation_energy_eV": 1.79, "mean_phonon_energy_meV": 51, "huang_rhys_factor": 34.9, "classical_barrier_to_nonradiative_capture_eV": 0.43, "emission_peak_if_radiative_eV": 1.76, "emission_width_at_300_K_eV": 0.82}}, "ground_state": {"method": "r²SCAN", "program": "our DFT code", "energy_above_hull_meV_per_atom": 0, "magnetic_order": "none"}, "notes_on_the_results": {"notes": ["Aligned by the mean electrostatic potential, HSE06's valence-band top lies 0.84 eV below r²SCAN's, and its conduction-band bottom 0.31 eV above r²SCAN's, whose gap is 5.11 eV with the supercell's settings. Unless it is said below, a deep level stays put while those edges move, so its depth changes by that edge's shift.", "With r²SCAN, VASP also relaxed the states that are stable or nearly so in a larger supercell, of 160 atoms whose images lie 12.0 Å apart, and corrected them likewise. That changed their energies by −0.12 eV at +2, −0.01 eV at +1 and 0.00 eV at 0. The results include those changes, while the structures, the relaxation that follows a capture and any other state's energy are the first cell's. Counting from the valence-band top, the first cell alone gave (+2/+1) at 3.44 eV; (+1/0) at 3.98 eV. A still larger cell might move (+2/+1) and the formation energy by up to as much again, either way.", "At a charge of +2, one Al atom nearby moves 1.0 Å away from the site, and then has 4 O at 1.71 to 2.00 Å. At a charge of +1, with one unpaired electron and 51% of the atoms' spin on one Al, one Y and one O, its 2 nearest Al (at first 1.77 to 1.92 Å away) move about 0.1 Å outwards. At a charge of 0, its 2 nearest Al (at first 1.77 to 1.92 Å away) move about 0.05 Å inwards.", "At a charge of +1 the defect can capture a hole from the valence-band top, which frees 3.55 eV. The atoms then move, by 5.6 amu^½ Å in mass-weighted distance, and give 1.79 eV to phonons, so the emission peaks at 1.76 eV. Of that relaxation, 0.47 eV is the correction for the cell's size, mostly for the ions' polarisation beyond it. The motion and its forces are only those within the cell. By the forces that set off that motion, the phonons' mean energy is 51 meV, and so the Huang–Rhys factor is 35. That makes the band 0.71 eV wide at half its height in the cold, and 0.82 eV at 300 K. The two states' parabolas cross 0.43 eV up, which is the classical barrier to capture without light. Any error in HSE06's gap passes into these energies. Stiff modes rule the phonons' mean energy, so the Huang–Rhys factor is a lower bound. The hole is taken from its band's edge, though by this method it first traps itself in this crystal, by 0.69 eV, which would lower the zero-phonon line by as much. In our tests in GaN, this method's emission peaks were 0.15 to 0.9 eV too low.", "No run was made at a negative charge, since the search stops where PBEsol shows no level of the defect's own for more electrons, so such a state isn't ruled out.", "O₂ is taken as no richer than at 1000 K and 1 bar, and all else is at 0 K. With the Fermi level less than 3.06 eV above the valence-band top its energy is below zero, so it would form until it had pushed the Fermi level back.", "Only the nearest neighbours are listed, so longer bonds may be left out. HSE06 often makes so wide a gap too narrow, by a few tenths of an eV or, in the widest, by over 2 eV, so levels may lie further from one edge or both than is given, and one just inside the true gap may be missed. The edges' error also passes into the formation energies of charged states, and of those with a shallow or localised carrier."]}, "run_times": {"this_property": ["Our DFT code, r²SCAN single point (80 atoms, 3×3×3 k-mesh): 9 s on 16 vCPUs (AMD EPYC).", "Our DFT code, HSE06 single point with band energies (80 atoms, 2×2×2 k-mesh, bands at 1 k-point): 2.5 min on 32 vCPUs (AMD EPYC).", "Our DFT code, r²SCAN single point with band energies (80 atoms, 3×3×3 k-mesh, bands at 4 k-points): 14 s on 16 vCPUs (AMD EPYC).", "Our DFT code, r²SCAN DFPT Γ-point phonons, permittivity and Born charges with their ground state (80 atoms, 3×3×3 k-mesh, further k-points of its own for the field's response): 4.8 min on 16 vCPUs (AMD EPYC).", "pydefect, finite-size charge corrections, 10 runs: 2 to 3 s each on 4 vCPUs, summing to 22 s.", "Its runs, timed or not, include those on the perfect crystal, and any on an element, but not those behind its hull of competing phases."]}}